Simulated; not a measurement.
{"formula": "W3Te2Se4", "space_group": "P-6m2", "property": "point defect", "of": {"defect": "F on Se's site", "site": ["Se", "2g", 0, 0, 0.4079]}, "method": {"name": "r²SCAN+rVV10 supercell at one k-point, searched from several starting structures in PBEsol, corrected for its size, and set against HSE06's band edges", "program": "VASP 6.6.1, with our DFT code for the band edges and the permittivity, our DFT code for the search for higher spins, and pydefect 0.10.1 for the correction"}, "notes": ["Charges from +1 to −1 were calculated, in a supercell of 81 atoms whose images lie 10.1 Å apart. There, at one mean-value k-point, away from Γ, VASP relaxed twelve defect structures with PBEsol, and then, with r²SCAN+rVV10, the best at each charge that the defect held. A relaxation stops, often at its first step in the second functional, once it is predicted to gain under 4 meV more in the first or 8 meV in the second, and that gain is counted. One that runs out of steps may have up to 50 meV left. The size correction (after Kumagai and Oba) uses a static permittivity of 6.0 to 16.1 by axis. Of two sites it is on the one that is lowest at a charge of +1, by 0.08 eV in PBEsol. Its other charges were started only there, and on another site its levels may differ.", "F₂ is taken as no richer than at 1000 K and 1 bar, and all else is at 0 K.", "Only the nearest neighbours are listed, so longer bonds may be left out.", "The remaining notes are on the crystal's structure and ground state.", "Without spin–orbit coupling, a narrow gap in r²SCAN+rVV10 of a compound of Sb, Te, Hg or Tl can be too wide as well as too narrow.", "With spin–orbit coupling a gap in r²SCAN+rVV10 is usually too narrow, so it needn't be nearer the real one than the gap without."], "caution": "Some of these results are doubtful; see the notes after them.", "values": {"host_band_gap_eV": 1.09, "stable_charges": null, "transition_levels": [{"charges": "+1/0", "above_valence_band_eV": null, "below_conduction_band_eV": null}], "formation_energy_with_fermi_level_at_valence_band_top_eV": {"+1": null, "0": 2.09, "-1": 3.24}, "formation_energy_with_fermi_level_in_mid_gap_eV": 2.09, "growth_for_these_energies": {"favours_the_defect": "most", "chemical_potentials_from_elements_at_0_K_eV": {"F": -3.39, "Se": -0.92}, "in_equilibrium_with": ["the phases into which the crystal would decompose, in its place", "elemental W", "solid WSe₂ from the Materials Project", "solid WF₆ from the Materials Project"]}, "unpaired_electrons": {"+1": 0, "0": 1}}, "structure": {"cell": {"a": 3.373, "c": 20.91}, "sites": [["W", "1a", 0, 0, 0], ["W", "2h", "1/3", "2/3", 0.3295], ["Te", "2h", "1/3", "2/3", 0.0893], ["Se", "2g", 0, 0, 0.251], ["Se", "2g", 0, 0, 0.4079]], "relaxed_in": "r²SCAN+rVV10", "starting_structure": "a calculated one from the Alexandria database"}, "ground_state": {"method": "r²SCAN+rVV10", "program": "our DFT code", "energy_above_hull_meV_per_atom": 50, "magnetic_order": "none"}, "notes_on_the_results": {"notes": ["Aligned by the mean electrostatic potential, HSE06's valence-band top lies 0.15 eV below r²SCAN+rVV10's, and its conduction-band bottom 0.14 eV above r²SCAN+rVV10's, whose gap is 0.80 eV with the supercell's settings. These values leave out spin–orbit coupling, which narrows the ground state's gap by 0.24 eV. Unless it is said below, a deep level stays put while those edges move, so its depth changes by that edge's shift.", "No negative state was found to be stable in the gap (though the crossing (0/−1) lies only 0.06 eV inside the conduction band).", "At a charge of +1, it has 3 W at 2.26 Å, where Se had 3 W at 2.55 Å, and lies 0.5 Å off the site. At a charge of 0, with one unpaired electron and 78% of the atoms' spin on one W, it has 2 W at 2.16 Å, where Se had 3 W at 2.55 Å (of which 1 W is now 2.91 Å away), and lies 0.5 Å off the site.", "These energies put the crystal 50 meV per atom above its competing phases of other formulas, so it is taken as level with them, which narrows the chemical potentials' range or fixes them.", "Where a closed shell's last filled and first empty orbitals lay close in energy and were at least partly localised, our DFT code relaxed it in r²SCAN+rVV10 both without spin and as a triplet. For the charge of −1, where they lay 0.06 eV apart, the triplet was then relaxed in VASP too, and there it lies no higher or lower than the closed shell. So the spin at −1 is unsure in r²SCAN+rVV10. No state with opposed spins and no net moment was sought.", "The following capture's numbers are only for information, and aren't settled, since the energy of one of its two charges isn't. At a charge of +1 the defect can capture an electron from the conduction-band bottom, which frees 0.83 eV. The atoms then move, by 4.3 amu^½ Å in mass-weighted distance, and give 0.46 eV to phonons, so the emission peaks at 0.37 eV. By the forces that set off that motion, the phonons' mean energy is 13 meV, and so the Huang–Rhys factor is 36. That makes the band 0.18 eV wide at half its height in the cold, and 0.37 eV at 300 K. The two states' parabolas cross 0.07 eV up, which is the classical barrier to capture without light. Any error in HSE06's gap passes into these energies. Stiff modes rule the phonons' mean energy, so the Huang–Rhys factor is a lower bound. By these energies so much of what the capture frees goes to phonons that it would hardly give light, so its peak and width are only for information. In our tests in GaN, this method's emission peaks were 0.15 to 0.9 eV too low.", "This method gives each carrier all of its band edge's move from r²SCAN to HSE06, or none of it, though a carrier may really take a part. Carriers that several atoms near the defect share are given none, which may leave the calculated state too low at a charge of +1. So the energy at a charge of +1 turns on that, and isn't settled. That leaves the list of stable charges and the level (+1/0) unsettled.", "These numbers aren't settled, and are only for information. The charges that came out stable are +1 and 0. With the Fermi level at the valence-band top, the formation energy came out at 1.83 eV at a charge of +1. Counted from the valence-band top, the runs put the level (+1/0) at 0.26 eV."], "on_the_method": {"known_error": "Twenty donors' levels were 0.15 eV from measured ones on average, but the seven deeper than 0.1 eV were 0.4 off and the worst 1.4; formation energies were 0.5 eV off for Schottky and Frenkel pairs, nearly all in halides, and a like calculation of neutral oxygen vacancies was 0.8 eV off."}}, "run_times": {"this_property": ["Our DFT code, r²SCAN single point, 2 runs (9 atoms): 12 s (98 k-points) and 16 s (242 k-points) on 4 vCPUs (AMD EPYC).", "Our DFT code, r²SCAN single point with band energies, 2 runs (9 atoms, 98 k-points): 12 s (bands at 6 k-points) and 16 s (bands at 39 k-points) on 4 vCPUs (AMD EPYC).", "Our DFT code, HSE06 single point with band energies (9 atoms, 128 k-points, bands at 3 k-points): 1.8 min on 16 vCPUs (AMD EPYC).", "Our DFT code, r²SCAN single point with band energies (9 atoms, 162 k-points, bands at 4 k-points): 12 s on 4 vCPUs (AMD EPYC).", "Our DFT code, r²SCAN DFPT Γ-point phonons, permittivity and Born charges with their ground state (9 atoms, 242 k-points, further k-points of its own for the field's response): 75 s on 16 vCPUs (AMD EPYC).", "pydefect, finite-size charge corrections, 14 runs: 2 to 4 s each on 4 vCPUs, summing to 40 s.", "Our DFT code, r²SCAN+rVV10 relaxation of a supercell's atoms, to compare its spins (81 atoms, 1 k-point, 2 steps): 4.3 min on 4 vCPUs (Intel Xeon).", "Our DFT code, r²SCAN+rVV10 relaxation of a supercell's atoms, to compare its spins (81 atoms, 1 k-point, spin-polarised, 3 steps): 10 min on 16 vCPUs (Intel Xeon).", "Its runs, timed or not, include those on the perfect crystal, and any on an element, but not those behind its hull of competing phases."]}}